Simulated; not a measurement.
{"material": "Pd(111) on Hf-ended SrHfO₃(010) (orthorhombic perovskite structure)", "family": "metal films on oxides and halides", "design": {"metal": "Pd(111)", "substrate": "SrHfO3(010):Hf"}, "interface": "Pd(111) on Hf-ended SrHfO₃(010) (orthorhombic perovskite structure)", "metal_structure": "fcc", "model": "A clean film on a clean face, at 0 K. It is strained to a common cell with at least six of its atoms to a layer, and never to a smaller one or a multiple of that, even where the two lattices match, so it usually meets the face at many different sites. The work of adhesion is the work to part them, or twice the metal's surface energy if that is less. The contact angle follows from it by the Young–Dupré equation.", "method": "r²SCAN+rVV10 with PAW at 450 eV, in the DFT code. The learned potential PET-MAD searched for the face's reconstruction and the film's placing, and DFT relaxed the lowest that it found, with the ceramic's lower half held and the film's outer layers rigid. There is no dipole correction. Each material's crystal and surface energy, and an insulator's band edges, were calculated once beforehand, and aren't among this design's timed runs.", "check_against_measurements": {"summary": "The work of adhesion was compared with published wetting, mostly read at second hand (Harding 1970, Ogino 1973, Li 1992, Gladkikh 2015, and others). Nearly all is of liquid drops, whose works were divided by 0.78, the median ratio of the liquids' measured tensions to the calculated surface energies. On 46 pairs, changes were 0.73 J/m² off, against 0.84 for predicting none, but changes of substrate alone were no better than predicting none, and Fe, Co and Ni on silica came out about 1 J/m² too low. So the least change is supported only for a change of metal. A single contact angle, fitted to all pairs, does better, at 0.60. Pairs that reacted in the laboratory were left out, though some are allowed here, such as Ti on MgO. The angle was not scored, and the height and the barrier are unchecked. Three pairs that were found later, on Y₂O₃ and BaTiO₃, were missed by 0.4 to 0.6 J/m², and leave those figures nearly as they are. Only 16 of the listed crystals were compared, so the rest are unchecked, as are films of Sb, Bi and compounds.", "properties": {"work of adhesion": {"bar": "missed, with an error in a change of 0.73 J/m² where at most 0.45 was allowed, and 73% of signs right where 80% were needed", "least_change_taken_as_resolved": "0.8 J/m²"}}, "failed": {"a work of adhesion's change between two substrates": "an error in a change of 0.68 J/m², against a bar of 0.45 and 0.60 for predicting no change"}}, "warnings": ["This face's ending names its highest atoms, or an ionic crystal's highest cation, which needn't make up its whole outer plane."], "work_of_adhesion_J_per_m2": 1.5, "work_to_part_J_per_m2": 1.5, "work_to_part_before_sides_relax_J_per_m2": 1.81, "work_to_part_by_PET_MAD_J_per_m2": 0.97, "given_back_as_sides_relax_J_per_m2": {"film": 0.07, "ceramic": 0.23}, "contact_angle_degrees": 102, "metal_surface_energy_J_per_m2": 1.89, "ceramic_surface_energy_mean_of_both_faces_J_per_m2": 1.52, "first_layer_above_highest_ceramic_atom_angstrom": 2.13, "first_layer_to_nearest_ceramic_atom": {"Pd–Sr": {"least_angstrom": 4.31, "mean_angstrom": 4.69, "film_atoms": 15, "film_atoms_near_the_least": 7, "near_means_within_angstrom": 0.35}, "Pd–O": {"least_angstrom": 2.19, "mean_angstrom": 2.68, "film_atoms": 15, "film_atoms_near_the_least": 7, "near_means_within_angstrom": 0.35}, "Pd–Hf": {"least_angstrom": 2.68, "mean_angstrom": 2.96, "film_atoms": 15, "film_atoms_near_the_least": 9, "near_means_within_angstrom": 0.35}}, "in_the_top_angstrom_of_a_cell_of_the_bare_face": "4 O and 2 Hf", "area_angstrom2": 99.8, "film_principal_strains": [0.0269, -0.0122], "angle_as_laid_between_film_shortest_in_plane_bond_and_face_shortest_repeat_degrees": 15.9, "k_mesh": [3, 2, 1], "electron_barrier_with_HSE06_edges_eV": 3.12, "ceramic_HSE06_gap_on_its_mesh_eV": 5.88, "barrier_range_over_the_middle_atoms_eV": 0.5, "barrier_definition": "The bulk's HSE06 conduction edge, lined up on the electrostatic potential at the slab's middle atoms, less the slab's r²SCAN+rVV10 Fermi level. The range is the span of those atoms' line-ups. That span is between single sites of a thin, relaxed slab, and isn't the mean's error. In 173 test designs the innermost atoms alone moved the mean by at most about 0.25 eV.", "bulk_HSE06_and_r2SCAN_edges_seconds_on_16_CPUs": 79, "crystals": ["SrHfO₃ is indexed in Pnma, with a = 5.781 Å, b = 8.139 Å, c = 5.754 Å, as DFT relaxed it. It started from the Materials Project's entry mp-3378, which PET-MAD relaxed first."], "structure_relaxed_by_PET_MAD": {"cell_angstrom": [[5.754, 5.781, 0.0], [-11.507, 5.781, 0.0], [0.0, 0.0, 26.272]], "elements": ["Sr", "Sr", "Sr", "Sr", "Sr", "Sr", "O", "O", "O", "O", "O", "O", "O", "O", "O", "O", "O", "O", "Hf", "Hf", "Hf", "Hf", "Hf", "Hf", "O", "O", "O", "O", "O", "O", "Sr", "Sr", "Sr", "Sr", "Sr", "Sr", "O", "O", "O", "O", "O", "O", "O", "O", "O", "O", "O", "O", "Hf", "Hf", "Hf", "Hf", "Hf", "Hf", "O", "O", "O", "O", "O", "O", "Pd", "Pd", "Pd", "Pd", "Pd", "Pd", "Pd", "Pd", "Pd", "Pd", "Pd", "Pd", "Pd", "Pd", "Pd", "Pd", "Pd", "Pd", "Pd", "Pd", "Pd", "Pd", "Pd", "Pd", "Pd", "Pd", "Pd", "Pd", "Pd", "Pd", "Pd", "Pd", "Pd", "Pd", "Pd", "Pd", "Pd", "Pd", "Pd", "Pd", "Pd", "Pd", "Pd", "Pd", "Pd", "Pd", "Pd", "Pd", "Pd", "Pd", "Pd", "Pd", "Pd", "Pd", "Pd", "Pd", "Pd", "Pd", "Pd", "Pd"], "positions_angstrom": [[-5.853, 11.34, 5.641], [-0.099, 5.559, 5.641], [-5.853, 5.559, 5.641], [-2.777, 8.449, 5.642], [-8.531, 8.449, 5.642], [-2.777, 2.668, 5.642], [-0.382, 8.822, 5.5], [-6.136, 8.822, 5.5], [-0.382, 3.041, 5.5], [-2.494, 5.931, 5.5], [-8.248, 5.931, 5.5], [3.26, 5.931, 5.5], [-4.088, 9.878, 7.228], [1.665, 4.096, 7.228], [-4.088, 4.096, 7.228], [-4.542, 6.987, 7.228], [-10.296, 6.987, 7.228], [1.212, 6.987, 7.228], [-2.884, 5.756, 7.483], [-8.638, 5.756, 7.483], [2.87, 5.756, 7.483], [-5.747, 8.646, 7.483], [0.007, 2.865, 7.483], [0.007, 8.646, 7.483], [-7.004, 4.524, 7.822], [-7.004, 10.305, 7.822], [-1.251, 4.524, 7.822], [-1.626, 7.414, 7.822], [-7.38, 7.414, 7.822], [-1.626, 1.633, 7.822], [-2.824, 8.817, 9.628], [2.904, 3.032, 9.614], [-2.867, 3.013, 9.632], [-0.031, 5.912, 9.606], [-5.807, 5.882, 9.678], [-0.007, 0.154, 9.613], [-8.999, 5.686, 9.593], [2.469, 5.725, 9.56], [-3.314, 5.695, 9.582], [-5.298, 8.558, 9.579], [0.412, 2.861, 9.566], [-5.407, 2.842, 9.598], [-1.578, 7.31, 11.199], [-7.319, 7.333, 11.18], [-1.52, 1.564, 11.168], [-7.111, 4.417, 11.439], [4.453, 4.43, 11.098], [-1.333, 4.462, 11.172], [-5.785, 8.684, 11.54], [-0.017, 2.959, 11.545], [-5.766, 2.842, 11.603], [-2.886, 5.785, 11.559], [-8.66, 5.838, 11.592], [2.949, 5.786, 11.528], [-4.579, 6.964, 11.871], [1.239, 1.322, 11.806], [1.301, 7.0, 11.802], [-4.214, 10.006, 11.837], [1.717, 4.109, 11.806], [-4.137, 4.089, 11.81], [-5.274, 6.362, 13.92], [-3.326, 8.165, 14.108], [-6.188, 8.947, 14.2], [-8.924, 9.673, 13.867], [-11.514, 10.451, 14.073], [-2.563, 5.502, 14.223], [-1.425, 10.143, 13.888], [-4.202, 10.698, 13.97], [-6.946, 11.569, 14.033], [-9.666, 12.488, 13.951], [-0.723, 7.432, 14.092], [-8.007, 7.01, 14.063], [-10.683, 7.572, 13.949], [-7.598, 14.28, 14.038], [1.299, 9.461, 13.96], [-4.21, 5.147, 16.313], [-2.264, 7.079, 16.365], [-4.958, 7.84, 16.33], [-7.731, 8.617, 16.318], [-10.36, 9.3, 16.255], [-13.008, 10.071, 16.342], [-0.339, 9.016, 16.241], [-3.001, 9.773, 16.275], [-5.748, 10.528, 16.327], [-8.491, 11.285, 16.222], [-11.12, 12.05, 16.315], [-6.838, 5.911, 16.222], [-3.807, 12.388, 16.272], [-6.507, 13.172, 16.265], [-9.215, 13.982, 16.268], [-3.086, 3.994, 18.525], [-1.168, 5.921, 18.525], [-3.853, 6.692, 18.525], [-6.538, 7.463, 18.525], [-9.223, 8.234, 18.525], [-11.908, 9.005, 18.525], [0.75, 7.848, 18.525], [-1.935, 8.619, 18.525], [-4.62, 9.39, 18.525], [-7.306, 10.161, 18.525], [-9.991, 10.932, 18.525], [-0.018, 10.546, 18.525], [-2.703, 11.317, 18.525], [-5.388, 12.088, 18.525], [-8.073, 12.859, 18.525], [-5.388, 6.307, 20.772], [-3.47, 8.234, 20.772], [-6.155, 9.005, 20.772], [-8.84, 9.775, 20.772], [-11.525, 10.546, 20.772], [-2.703, 5.536, 20.772], [-1.552, 10.161, 20.772], [-4.237, 10.932, 20.772], [-6.922, 11.702, 20.772], [-9.607, 12.473, 20.772], [-0.785, 7.463, 20.772], [-8.073, 7.078, 20.772], [-10.758, 7.848, 20.772], [-7.689, 14.4, 20.772], [1.133, 9.39, 20.772]]}, "structure_relaxed_by_DFT": {"cell_angstrom": [[5.754, 5.781, 0.0], [-11.507, 5.781, 0.0], [0.0, 0.0, 26.272]], "elements": ["Sr", "Sr", "Sr", "Sr", "Sr", "Sr", "O", "O", "O", "O", "O", "O", "O", "O", "O", "O", "O", "O", "Hf", "Hf", "Hf", "Hf", "Hf", "Hf", "O", "O", "O", "O", "O", "O", "Sr", "Sr", "Sr", "Sr", "Sr", "Sr", "O", "O", "O", "O", "O", "O", "O", "O", "O", "O", "O", "O", "Hf", "Hf", "Hf", "Hf", "Hf", "Hf", "O", "O", "O", "O", "O", "O", "Pd", "Pd", "Pd", "Pd", "Pd", "Pd", "Pd", "Pd", "Pd", "Pd", "Pd", "Pd", "Pd", "Pd", "Pd", "Pd", "Pd", "Pd", "Pd", "Pd", "Pd", "Pd", "Pd", "Pd", "Pd", "Pd", "Pd", "Pd", "Pd", "Pd", "Pd", "Pd", "Pd", "Pd", "Pd", "Pd", "Pd", "Pd", "Pd", "Pd", "Pd", "Pd", "Pd", "Pd", "Pd", "Pd", "Pd", "Pd", "Pd", "Pd", "Pd", "Pd", "Pd", "Pd", "Pd", "Pd", "Pd", "Pd", "Pd", "Pd"], "positions_angstrom": [[-5.853, 11.34, 5.641], [-0.099, 5.559, 5.641], [-5.853, 5.559, 5.641], [-2.777, 8.449, 5.642], [-8.531, 8.449, 5.642], [-2.777, 2.668, 5.642], [-0.382, 8.822, 5.5], [-6.136, 8.822, 5.5], [-0.382, 3.041, 5.5], [-2.494, 5.931, 5.5], [-8.248, 5.931, 5.5], [3.26, 5.931, 5.5], [-4.088, 9.878, 7.228], [1.665, 4.096, 7.228], [-4.088, 4.096, 7.228], [-4.542, 6.987, 7.228], [-10.296, 6.987, 7.228], [1.212, 6.987, 7.228], [-2.884, 5.756, 7.483], [-8.638, 5.756, 7.483], [2.87, 5.756, 7.483], [-5.747, 8.646, 7.483], [0.007, 2.865, 7.483], [0.007, 8.646, 7.483], [-7.004, 4.524, 7.822], [-7.004, 10.305, 7.822], [-1.251, 4.524, 7.822], [-1.626, 7.414, 7.822], [-7.38, 7.414, 7.822], [-1.626, 1.633, 7.822], [-2.82, 8.828, 9.609], [2.904, 3.033, 9.589], [-2.864, 3.012, 9.613], [-0.032, 5.915, 9.586], [-5.808, 5.894, 9.635], [-0.008, 0.155, 9.6], [-9.014, 5.701, 9.581], [2.454, 5.727, 9.559], [-3.329, 5.694, 9.576], [-5.284, 8.569, 9.572], [0.424, 2.863, 9.562], [-5.383, 2.836, 9.586], [-1.569, 7.308, 11.174], [-7.309, 7.339, 11.15], [-1.518, 1.559, 11.164], [-7.106, 4.42, 11.365], [4.445, 4.43, 11.084], [-1.335, 4.458, 11.155], [-5.778, 8.692, 11.52], [-0.015, 2.959, 11.523], [-5.767, 2.851, 11.567], [-2.884, 5.788, 11.536], [-8.64, 5.845, 11.56], [2.945, 5.785, 11.51], [-4.56, 6.985, 11.857], [1.251, 1.319, 11.802], [1.302, 7.009, 11.801], [-4.203, 10.008, 11.822], [1.703, 4.117, 11.823], [-4.139, 4.099, 11.803], [-5.276, 6.328, 13.889], [-3.333, 8.152, 14.026], [-6.171, 8.929, 14.16], [-8.867, 9.639, 13.861], [-11.48, 10.456, 14.018], [-2.552, 5.5, 14.176], [-1.432, 10.118, 13.872], [-4.198, 10.704, 13.938], [-6.934, 11.569, 13.996], [-9.637, 12.485, 13.935], [-0.717, 7.432, 14.042], [-7.998, 6.978, 14.047], [-10.679, 7.59, 13.926], [-7.578, 14.293, 13.995], [1.309, 9.445, 13.928], [-4.216, 5.144, 16.257], [-2.271, 7.084, 16.304], [-4.955, 7.821, 16.269], [-7.74, 8.619, 16.262], [-10.368, 9.304, 16.206], [-13.004, 10.082, 16.287], [-0.347, 9.008, 16.197], [-3.02, 9.758, 16.225], [-5.75, 10.526, 16.276], [-8.484, 11.287, 16.178], [-11.123, 12.048, 16.266], [-6.85, 5.897, 16.194], [-3.825, 12.391, 16.23], [-6.51, 13.184, 16.222], [-9.214, 13.991, 16.222], [-3.094, 3.999, 18.458], [-1.176, 5.926, 18.458], [-3.861, 6.696, 18.458], [-6.546, 7.467, 18.458], [-9.231, 8.238, 18.458], [-11.916, 9.009, 18.458], [0.742, 7.853, 18.458], [-1.943, 8.623, 18.458], [-4.628, 9.394, 18.458], [-7.313, 10.165, 18.458], [-9.998, 10.936, 18.458], [-0.025, 10.55, 18.458], [-2.71, 11.321, 18.458], [-5.396, 12.092, 18.458], [-8.081, 12.863, 18.458], [-5.396, 6.311, 20.705], [-3.478, 8.238, 20.705], [-6.163, 9.009, 20.705], [-8.848, 9.78, 20.705], [-11.533, 10.55, 20.705], [-2.71, 5.54, 20.705], [-1.56, 10.165, 20.705], [-4.245, 10.936, 20.705], [-6.93, 11.707, 20.705], [-9.615, 12.477, 20.705], [-0.793, 7.467, 20.705], [-8.081, 7.082, 20.705], [-10.766, 7.853, 20.705], [-7.697, 14.404, 20.705], [1.125, 9.394, 20.705]]}, "run_times": ["search of a film's placings with PET-MAD (120 atoms): 104 s on 16 vCPUs (AMD EPYC).", "r²SCAN+rVV10 relaxation of a slab, 5 runs (60 to 120 atoms): 48 to 340 s each on 16 vCPUs (AMD EPYC, Intel Xeon).", "r²SCAN+rVV10 levels of a slab (120 atoms): 81 s on 16 vCPUs (AMD EPYC)."]}